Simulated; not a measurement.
{"formula": "Sr6In2ON", "space_group": "Fm-3m", "property": "relaxed structure and formation energy", "method": {"name": "r²SCAN+rVV10", "program": "dft"}, "notes": ["A learned potential took the relaxation's first steps, and DFT finished it. No distortion of lower symmetry was looked for, except any that an order of spins or orbitals brings, so the crystal may be unstable against one.", "The hull is built from a list of measured and predicted phases of these elements, in the same method. Most of those were relaxed by a learned potential and then loosely by DFT, which in a few left the potential's cell as it was.", "Our list of phases has no other structure of this formula, so none was compared.", "Its gap is called direct or indirect in the zone of the magnetic cell, which is twice as large as the crystal's primitive cell and folds its bands.", "r²SCAN+rVV10 can choose the wrong magnetic order, or give one to a crystal that really has none."], "caution": "Some of these results are doubtful; see the notes after them.", "structure": {"cell": {"a": 10.435}, "sites": [["Sr", "24e", 0.252, 0, 0], ["In", "8c", 0.25, 0.25, 0.25], ["O", "4a", 0, 0, 0], ["N", "4b", 0.5, 0.5, 0.5]], "relaxed_in": "r²SCAN+rVV10", "before_relaxation": {"source": "a calculated one from the Alexandria database", "space_group": "Fm-3m", "cell": {"a": 10.544}, "sites": [["Sr", "24e", 0.2524, 0, 0], ["In", "8c", 0.25, 0.25, 0.25], ["O", "4a", 0, 0, 0], ["N", "4b", 0.5, 0.5, 0.5]]}}, "values": {"formation_energy_eV_per_atom": -1.093, "energy_above_hull_meV_per_atom": 0, "cohesive_energy_eV_per_atom": 3.55, "band_gap_eV": 0.24, "gap_is_direct": false, "least_direct_gap_eV": 0.39, "density_g_per_cm3": 4.59, "volume_Å3_per_atom": 28.41, "magnetic_order": "antiferromagnetic", "kind_of_order_is_decided_in_this_method": true, "net_moment_μB_per_formula_unit": 0.0, "dimensions_of_bonding": 3, "is_polar": false, "nearest_neighbours_Å": {"Sr–N": 2.59, "Sr–O": 2.63, "Sr–In": 3.69}, "neighbours": {"Sr": "1 N at 2.59 Å, 1 O at 2.63 Å (N–Sr–O 180°), 8 Sr (4 at 3.66 and 4 at 3.72 Å) and 4 In at 3.69 Å", "In": "12 Sr at 3.69 Å [cuboctahedron]", "O": "6 Sr at 2.63 Å [OSr₆ octahedron]", "N": "6 Sr at 2.59 Å [NSr₆ octahedron]"}, "lowest_mixture_of_other_formulas": [{"formula": "Sr9In3N2", "space_group": "P-3m1", "share_of_atoms": 0.467, "formation_energy_eV_per_atom": -0.601, "structure_is_by_analogy": true}, {"formula": "Sr4In2N", "space_group": "I4_1/amd", "share_of_atoms": 0.233, "formation_energy_eV_per_atom": -0.67, "structure_is_from": "the Materials Project"}, {"formula": "Sr3InO", "space_group": "Pm-3m", "share_of_atoms": 0.167, "formation_energy_eV_per_atom": -1.494, "structure_is_from": "OQMD"}, {"formula": "SrO", "space_group": "Fm-3m", "share_of_atoms": 0.133, "formation_energy_eV_per_atom": -3.043, "structure_is_from": "the Materials Project"}], "energy_above_that_mixture_meV_per_atom": -1}, "notes_on_the_results": {"notes": ["The formation energy is relative to fcc Sr (ferromagnetic in r²SCAN+rVV10, unlike the real metal; the moments lower that metal by about 8 meV per Sr atom), fcc In, O₂ molecules and N₂ molecules.", "In its magnetic order, a distortion strains the crystal by up to 0.4% and shifts atoms by up to 0.03 Å, which is averaged out in the structure that is given.", "In r²SCAN+rVV10, a gap as narrow as this crystal's is often half the real one, or less."], "on_the_method": {"known_error": "On compounds with a large volume per atom in our tests, it missed measured formation enthalpies by 0.06 eV per atom and volumes by 1.7% on average. Its competing phases and elements may have used any of our builds. Put on one zero, their energies agreed within 0.13 meV per atom in nine of ten, but about one magnetic run in fifty ended in another state."}}, "run_times": {"relaxation_and_ground_state": ["The learned potential PET-MAD, first guess at the structure, which DFT may not use (10 atoms): 9 s on 4 vCPUs (AMD EPYC).", "r²SCAN+rVV10 single point, 4 runs (10 atoms): from 4 s (6×6×6 k-mesh, light settings) to 17 s (6×6×6 k-mesh, spin-polarised, light settings) on 4 vCPUs (AMD EPYC), summing to 47 s.", "r²SCAN+rVV10 single point, 8 runs (spin-polarised): from 10 s (10 atoms, 7×7×7 k-mesh) to 32 s (40 atoms, 64 k-points, light settings) on 16 vCPUs (AMD EPYC), summing to 2.4 min.", "r²SCAN+rVV10 relaxation, 3 runs (spin-polarised): from 12 s (10 atoms, 5×5×5 k-mesh, 5 steps) to 38 s (20 atoms, 64 k-points, 7 steps) on 16 vCPUs (AMD EPYC), summing to 65 s.", "r²SCAN+rVV10 single point (10 atoms, 6×6×6 k-mesh, spin-polarised, light settings): 27 s on 4 vCPUs (AMD EPYC).", "r²SCAN+rVV10 single point with band energies, 2 runs (20 atoms, 64 k-points, spin-polarised): 30 s (bands at 48 k-points) and 33 s (bands at 31 k-points) on 16 vCPUs (AMD EPYC).", "Together these used 77 vCPU-minutes."]}}